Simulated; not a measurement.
{"series": "The ions of HfCl₄₋ₙ(OtBu)ₙ, in the gas", "what_changes": "the number of Cl ligands that OtBu replaces, n", "about": "These values are gathered from the members' own records, and the series may have further members that aren't given here. A pair of members is compared in the methods that have both. The methods disagree on it if two put it in opposite orders, each by more than any stated margin, and it's otherwise too close to tell if one is within that margin. Signs are counted likewise. A percentage is null where the mean size is within the margin. Agreement between methods doesn't show that they're right.", "quantities": [{"quantity": "the vertical ionisation energy, in eV", "methods_and_checks": ["Single points in PySCF, in a triple-zeta basis with diffuse functions (quadruple zeta for CCSD(T)), on ωB97X-D3(BJ) structures, with a shared spin–orbit shift and, unless the value is vertical, zero-point energy. A member may never have been made. The check that follows covers only the members that are marked as within it. On 24 measured vertical ionisation energies of transition metals' compounds (d⁰ and d¹⁰ halides and oxides, metallocenes and two carbonyls), ωB97M-V is off by a mean of 0.22 eV (2.3%), which passes the limit of 5% that was set beforehand, as do its trends."], "members": [{"member": "HfCl4", "ωB97M-V": 11.99, "PBE0-D3(BJ)": 11.47, "r²SCAN-D4": 11.15, "B2GP-PLYP-D3(BJ)": 11.83, "CCSD(T)": 12.06}, {"member": "HfCl3(OtBu)", "ωB97M-V": 10.83, "PBE0-D3(BJ)": 10.41, "r²SCAN-D4": 10.06, "B2GP-PLYP-D3(BJ)": 10.95}, {"member": "Hf(OtBu)4", "ωB97M-V": 9.24, "PBE0-D3(BJ)": 8.61, "r²SCAN-D4": 8.11, "B2GP-PLYP-D3(BJ)": 9.01}], "agreement": {"margin": 0.05, "all methods": {"on_each_member's_sign": {"agree": 3, "disagree": 0}, "on_each_pair's_order": {"agree": 3, "disagree": 0}}, "PBE0-D3(BJ) against ωB97M-V": {"on_each_member's_sign": {"agree": 3, "disagree": 0}, "on_each_pair's_order": {"agree": 3, "disagree": 0}, "mean_difference": -0.523, "mean_absolute_difference_as_percent_of_the_mean_size": 4.9, "mean_absolute_difference_in_changes_between_members_as_percent_of_their_mean_size": 7.6}, "r²SCAN-D4 against ωB97M-V": {"on_each_member's_sign": {"agree": 3, "disagree": 0}, "on_each_pair's_order": {"agree": 3, "disagree": 0}, "mean_difference": -0.913, "mean_absolute_difference_as_percent_of_the_mean_size": 8.5, "mean_absolute_difference_in_changes_between_members_as_percent_of_their_mean_size": 13.1}, "B2GP-PLYP-D3(BJ) against ωB97M-V": {"on_each_member's_sign": {"agree": 3, "disagree": 0}, "on_each_pair's_order": {"agree": 3, "disagree": 0}, "mean_difference": -0.09, "mean_absolute_difference_as_percent_of_the_mean_size": 1.6, "mean_absolute_difference_in_changes_between_members_as_percent_of_their_mean_size": 12.7}}}, {"quantity": "the adiabatic ionisation energy, in eV", "methods_and_checks": ["Single points in PySCF, in a triple-zeta basis with diffuse functions (quadruple zeta for CCSD(T)), on ωB97X-D3(BJ) structures, with a shared spin–orbit shift and, unless the value is vertical, zero-point energy. A member may never have been made. Each ion has the lowest form that any start reached. Other isomers weren't searched for, and may lie lower. The check that follows covers only the members that are marked as within it. On 23 measured adiabatic ionisation energies of transition metals' compounds (small oxides, carbonyls, Cp compounds and three monofluorides), ωB97M-V is off by a mean of 0.22 eV (2.9%), which passes the limit of 5% that was set beforehand, as do its trends."], "members": [{"member": "HfCl4", "ωB97M-V": 11.42, "PBE0-D3(BJ)": 11.23, "r²SCAN-D4": 11.2, "B2GP-PLYP-D3(BJ)": 11.41, "CCSD(T)": 11.51}, {"member": "HfCl3(OtBu)", "ωB97M-V": 9.94, "PBE0-D3(BJ)": 9.77, "r²SCAN-D4": 9.63, "B2GP-PLYP-D3(BJ)": 9.97}, {"member": "Hf(OtBu)4", "ωB97M-V": 8.55, "PBE0-D3(BJ)": 8.34, "r²SCAN-D4": 8.17, "B2GP-PLYP-D3(BJ)": 8.59}], "agreement": {"margin": 0.05, "all methods": {"on_each_member's_sign": {"agree": 3, "disagree": 0}, "on_each_pair's_order": {"agree": 3, "disagree": 0}}, "PBE0-D3(BJ) against ωB97M-V": {"on_each_member's_sign": {"agree": 3, "disagree": 0}, "on_each_pair's_order": {"agree": 3, "disagree": 0}, "mean_difference": -0.19, "mean_absolute_difference_as_percent_of_the_mean_size": 1.9, "mean_absolute_difference_in_changes_between_members_as_percent_of_their_mean_size": 1.4}, "r²SCAN-D4 against ωB97M-V": {"on_each_member's_sign": {"agree": 3, "disagree": 0}, "on_each_pair's_order": {"agree": 3, "disagree": 0}, "mean_difference": -0.303, "mean_absolute_difference_as_percent_of_the_mean_size": 3.0, "mean_absolute_difference_in_changes_between_members_as_percent_of_their_mean_size": 5.6}, "B2GP-PLYP-D3(BJ) against ωB97M-V": {"on_each_member's_sign": {"agree": 3, "disagree": 0}, "on_each_pair's_order": {"agree": 3, "disagree": 0}, "mean_difference": 0.02, "mean_absolute_difference_as_percent_of_the_mean_size": 0.3, "mean_absolute_difference_in_changes_between_members_as_percent_of_their_mean_size": 1.7}}}, {"quantity": "the adiabatic electron affinity, in eV", "methods_and_checks": ["Single points in PySCF, in a triple-zeta basis with diffuse functions (quadruple zeta for CCSD(T)), on ωB97X-D3(BJ) structures, with a shared spin–orbit shift and, unless the value is vertical, zero-point energy. A member may never have been made. Each ion has the lowest form that any start reached. Other isomers weren't searched for, and may lie lower. The check that follows covers only the members that are marked as within it. On 36 measured adiabatic electron affinities of transition metals' compounds (mostly oxides and carbonyls, with only two halides), ωB97M-V is off by a mean of 0.20 eV (9.8%), which passes the limit of 12% that was set beforehand, as do its trends."], "members": [{"member": "HfCl4", "ωB97M-V": 1.18, "PBE0-D3(BJ)": 1.12, "r²SCAN-D4": 1.12, "B2GP-PLYP-D3(BJ)": 1.07, "CCSD(T)": 1.14}, {"member": "HfCl3(OtBu)", "ωB97M-V": 0.61, "PBE0-D3(BJ)": 0.57, "r²SCAN-D4": 0.6, "B2GP-PLYP-D3(BJ)": 0.51}, {"member": "Hf(OtBu)4", "note": "In ωB97M-V the anion lies above the neutral and a free electron, so it's at best metastable.", "ωB97M-V": -0.6, "PBE0-D3(BJ)": -0.65, "r²SCAN-D4": -0.52, "B2GP-PLYP-D3(BJ)": -0.7}], "agreement": {"margin": 0.05, "all methods": {"on_each_member's_sign": {"agree": 3, "disagree": 0}, "on_each_pair's_order": {"agree": 3, "disagree": 0}}, "PBE0-D3(BJ) against ωB97M-V": {"on_each_member's_sign": {"agree": 3, "disagree": 0}, "on_each_pair's_order": {"agree": 3, "disagree": 0}, "mean_difference": -0.05, "mean_absolute_difference_as_percent_of_the_mean_size": 6.3, "mean_absolute_difference_in_changes_between_members_as_percent_of_their_mean_size": 1.1}, "r²SCAN-D4 against ωB97M-V": {"on_each_member's_sign": {"agree": 3, "disagree": 0}, "on_each_pair's_order": {"agree": 3, "disagree": 0}, "mean_difference": 0.00333, "mean_absolute_difference_as_percent_of_the_mean_size": 6.3, "mean_absolute_difference_in_changes_between_members_as_percent_of_their_mean_size": 7.9}, "B2GP-PLYP-D3(BJ) against ωB97M-V": {"on_each_member's_sign": {"agree": 3, "disagree": 0}, "on_each_pair's_order": {"agree": 3, "disagree": 0}, "mean_difference": -0.103, "mean_absolute_difference_as_percent_of_the_mean_size": 13.0, "mean_absolute_difference_in_changes_between_members_as_percent_of_their_mean_size": 0.6}}}, {"quantity": "the peak of the total cross section for ionisation by electrons, in Å²", "methods_and_checks": ["The binary-encounter-Bethe (BEB) model, on PySCF's Hartree–Fock orbitals with its threshold moved to DFT's ionisation energy, or on G₀W₀'s levels from ωB97X-D3(BJ). Both have core potentials beyond Ne. On 1 measured peak cross section of a transition metal's compound, BEB on Hartree–Fock's levels is off by 0.30 Å² (2.0%), but that is too few to judge."], "members": [{"member": "HfCl4", "BEB on Hartree–Fock's levels": 15.4, "BEB on G₀W₀'s levels": 17.0}, {"member": "HfCl3(OtBu)", "BEB on Hartree–Fock's levels": 23.8, "BEB on G₀W₀'s levels": 26.8}, {"member": "Hf(OtBu)4", "BEB on Hartree–Fock's levels": 51.3}], "agreement": {"BEB on G₀W₀'s levels against BEB on Hartree–Fock's levels": {"on_each_member's_sign": {"agree": 2, "disagree": 0}, "on_each_pair's_order": {"agree": 1, "disagree": 0}, "mean_difference": 2.3, "mean_absolute_difference_as_percent_of_the_mean_size": 11.7, "mean_absolute_difference_in_changes_between_members_as_percent_of_their_mean_size": 16.7}}}, {"quantity": "the mean static electronic polarisability, in Å³", "methods_and_checks": ["ωB97M-V without its VV10 term, in PySCF, with all electrons in x2c-TZVPPall and diffuse functions. The polarisability is the electronic part alone, from the dipole in small static fields. The check that follows covers only the members that are marked as within it. On 16 measured polarisabilities (of hydrides, halides, three metallocenes and OsO4), ωB97M-V is off by a mean of 0.31 Å³ (3.6%), which passes the limit of 6% that was set beforehand, as do its trends."], "members": [{"member": "HfCl4", "ωB97M-V": 13.9}, {"member": "HfCl3(OtBu)", "ωB97M-V": 20.0}, {"member": "Hf(OtBu)4", "ωB97M-V": 38.0}]}]}